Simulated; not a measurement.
{"formula": "NbMnIr2", "space_group": "P4/mmm", "property": "altermagnetism and spin splitting", "method": {"name": "r²SCAN", "program": "dft", "known_error": "Its classing of a given order agreed with a second analysis for all 137 antiferromagnets in our tests, so it is as sure as the calculated order and structure."}, "notes": ["The values leave out spin–orbit coupling.", "The remaining notes are on the crystal's structure and ground state.", "r²SCAN can give a metal moments that are too large, or that the real one lacks, and can choose the wrong order."], "structure": {"cell": {"a": 4.015, "c": 3.671}, "sites": [["Nb", "1a", 0, 0, 0], ["Mn", "1c", 0.5, 0.5, 0], ["Ir", "2e", 0, 0.5, 0.5]], "relaxed_in": "r²SCAN", "starting_structure": "a calculated one from the Alexandria database"}, "values": {"is_altermagnet": false, "largest_spin_moment_within_a_sphere_μB": 3.43}, "ground_state": {"method": "r²SCAN", "program": "dft", "energy_above_hull_meV_per_atom": 15, "magnetic_order": "antiferromagnetic"}, "notes_on_the_results": {"notes": ["In the calculated order, spins are parallel out to 3.67 Å, and opposed in all of the Mn–Mn pairs at 4.02 Å and in all at 5.44 Å. The real crystal's pattern can be another.", "It isn't an altermagnet, since a translation takes one spin's atoms to the other's, which makes the two spins' bands the same at every k-point. None of the orders that were searched is one."]}}